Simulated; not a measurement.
{"formula": "TmPtSb", "space_group": "F-43m", "property": "lattice thermal conductivity", "of": {"temperature_K": 300}, "method": {"name": "the phonons' Boltzmann equation with three-phonon, four-phonon and isotope scattering, and wave-like tunnelling between branches, on forces from r²SCAN", "program": "Our DFT code, phono3py 4.13 and FourPhonon 1.3, with our own scripts for the force constants", "known_error": "In our test of r²SCAN near 300 K on 44 crystals that are bonded in three dimensions, it lay typically 13% above single crystals' measured values and 50% above polycrystals', and one in ten was off by a factor of 2."}, "notes": ["The crystal is taken as perfectly ordered, and any mixing of its elements on one kind of site, as in a solid solution, would usually lower the conductivity, and greatly if their masses differ widely.", "The conductivity is a mean over directions, for the perfect lattice as it is at 0 K, whether or not that survives to this temperature.", "The force constants were fitted to the forces in 78 randomly displaced supercells, without the long-range forces of Born charges, for which the crystal's gap in r²SCAN is too narrow.", "The strongest bonds set the cubic forces' share, which says little of a loosely held atom.", "The carriers' medians are weighted by the heat that each mode carries, and that of the free path needn't be the product of the other two. These medians follow whichever modes still carry the heat, so more scattering can raise them.", "Branches are counted from the lowest at each wavevector.", "The phonons' mesh has 4,913 wavevectors, and a listed mode's share of the heat is that of all its equivalent wavevectors together. The modes nearest Γ also stand for the longer waves that the mesh misses, so their shares, and those of the lowest frequencies, depend on the mesh.", "Tunnelling between branches is in the conductivity, and is left out of the shares of the heat and of the medians.", "The grains' walls are taken to scatter every phonon.", "The 4f levels of Tm, which scatter phonons and hold heat in a real crystal, are left out.", "Wavevectors q are in the reciprocal axes of the conventional cell.", "Our tests of these vibrations against measurement had no crystal with a partly filled 4f shell in the core.", "The values leave out spin–orbit coupling.", "The remaining notes are on the crystal's structure and ground state.", "Tm is calculated as trivalent, with its 4f electrons held in the core, so their moment and levels are left out. Its PAW file is pslibrary's, regenerated with an added f projector that was set by agreement with VASP.", "Tm's empty 4f level may really lie below the conduction band, and narrow the gap.", "The ground state's band edges weren't searched for again with spin–orbit coupling, so its gap with that may be too wide. The ground state's two gaps alone don't show whether spin–orbit coupling has inverted the bands.", "With spin–orbit coupling a gap in r²SCAN is usually too narrow, unless the bands are inverted, so it needn't be nearer the real one than the gap without.", "The ground state's values with spin–orbit coupling are our DFT code's without it, plus the changes that VASP finds in r²SCAN, since our DFT code can't add it with our PAW files that hold 4f electrons in the core."], "caution": "The crystal's structure or ground state is in some doubt; see the notes after the results.", "structure": {"cell": {"a": 6.511}, "sites": [["Tm", "4a", 0, 0, 0], ["Pt", "4c", 0.25, 0.25, 0.25], ["Sb", "4b", 0.5, 0.5, 0.5]], "relaxed_in": "r²SCAN", "starting_structure": "a calculated one from the Materials Project"}, "values": {"conductivity_W_per_m_K": 7.2, "isotopically_pure_conductivity_W_per_m_K": 7.3, "conductivity_in_100_nm_grains_W_per_m_K": 4.8, "frequency_below_which_heat_is_carried_in_100_nm_grains_cm-1": {"50%": 72, "90%": 132}, "percent_of_heat_by_the_lowest_three_branches_in_100_nm_grains": 62, "lattice_thermal_diffusivity_mm2_per_s": 4.1, "isochoric_heat_capacity_MJ_per_m3_K": 1.75, "heat_carriers": {"median_free_path_nm": 27, "median_speed_km_per_s": 1.8, "median_lifetime_ps": 16, "percent_of_heat_capacity_that_carries_half_the_heat": 3.1}, "frequency_below_which_heat_is_carried_cm-1": {"50%": 57, "90%": 128}, "percent_of_heat_by_frequency_cm-1": {"0 to 20": 10, "20 to 40": 24, "40 to 60": 19, "60 to 80": 15, "80 to 100": 4, "100 to 120": 11, "120 to 140": 13, "over 140": 4}, "percent_of_heat_by_branch": {"1": 25, "2": 19, "3": 29, "4": 8, "5": 8, "6": 8, "7 to 9": 4}, "modes_that_carry_the_most_heat": [{"branch": 3, "at": "q = (2/17, 0, 0)", "equivalent_wavevectors": 6, "frequency_cm-1": 24, "speed_km_per_s": 3.9, "lifetime_ps": 160, "percent_of_heat": 4.2}, {"branch": 3, "at": "q = (3/17, 1/17, 1/17)", "equivalent_wavevectors": 24, "frequency_cm-1": 39, "speed_km_per_s": 3.7, "lifetime_ps": 43, "percent_of_heat": 3.1}, {"branch": 3, "at": "q = (1/17, 1/17, 1/17)", "equivalent_wavevectors": 8, "frequency_cm-1": 21, "speed_km_per_s": 4.0, "lifetime_ps": 69, "percent_of_heat": 2.7}, {"branch": 2, "at": "q = (1/17, 1/17, 1/17)", "equivalent_wavevectors": 8, "frequency_cm-1": 11, "speed_km_per_s": 2.1, "lifetime_ps": 240, "percent_of_heat": 2.6}, {"branch": 1, "at": "q = (1/17, 1/17, 1/17)", "equivalent_wavevectors": 8, "frequency_cm-1": 11, "speed_km_per_s": 2.1, "lifetime_ps": 240, "percent_of_heat": 2.6}, {"branch": 1, "at": "q = (2/17, 2/17, 0)", "equivalent_wavevectors": 12, "frequency_cm-1": 17, "speed_km_per_s": 2.0, "lifetime_ps": 180, "percent_of_heat": 2.0}, {"branch": 3, "at": "q = (2/17, 2/17, 0)", "equivalent_wavevectors": 12, "frequency_cm-1": 34, "speed_km_per_s": 3.8, "lifetime_ps": 43, "percent_of_heat": 1.8}, {"branch": 3, "at": "q = (5/17, 3/17, 1/17)", "equivalent_wavevectors": 48, "frequency_cm-1": 66, "speed_km_per_s": 3.0, "lifetime_ps": 18, "percent_of_heat": 1.5}], "heat_capacity_weighted_anharmonic_linewidth_percent_of_frequency": 0.74, "cubic_forces_at_classical_thermal_displacements_percent_of_harmonic": 16, "four_phonon_percent_of_heat_carrying_phonons_scattering": 9, "tunnelling_percent_of_conductivity": 1}, "ground_state": {"method": "r²SCAN", "program": "our DFT code", "energy_above_hull_meV_per_atom": 0, "magnetic_order_without_4f_moments": "none"}, "notes_on_the_results": {"notes": ["The conductivity would be 10% higher without four-phonon scattering, and 1% higher in the relaxation-time approximation.", "Our own correction for the longest sound waves, which phono3py's mesh samples poorly, gives 7% of the conductivity.", "By the fitted force constants, the lowest optical mode at Γ is 131 cm⁻¹, with 59% of its kinetic energy on Pt, 25% on Sb and 16% on Tm; and the lowest mode of the waves that double the cell, at L, is 65 cm⁻¹, moving the atoms mostly across the wavevector, with 64% of its kinetic energy on Pt and 27% on Tm. A mode can be low because its atoms are heavy, so these shares needn't show which atom is held most loosely.", "A separate calculation of its harmonic spectrum, by frozen waves, found no imaginary mode at its own wavevectors.", "The remaining notes are on the crystal's structure and ground state.", "Without spin–orbit coupling, a narrow gap in r²SCAN of a compound of Sb, Te, Hg or Tl can be too wide as well as too narrow."]}, "run_times": {"this_property": ["Drawing of randomly displaced supercells: 1 s on 4 vCPUs (AMD EPYC).", "Our DFT code, r²SCAN single point, 76 runs: from 11 s (24 atoms, 3×3×3 k-mesh) to 62 s (30 atoms, 80 k-points) on 16 vCPUs (AMD EPYC), summing to 30 min.", "Our DFT code, r²SCAN single point, 6 runs (18 atoms, 36 k-points): 29 to 40 s each on 4 vCPUs (AMD EPYC), summing to 3.2 min.", "phono3py and FourPhonon, phonon Boltzmann transport with three-phonon scattering and randomly sampled four-phonon processes, after a fit of force constants to given forces (3 atoms, 4,913 three-phonon q-points): 86 s on 16 vCPUs (AMD EPYC).", "Together these used 8.5 vCPU-hours."]}}